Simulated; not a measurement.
{"formula": "Au5Sn2Sb2", "space_group": "C2/m", "property": "Mössbauer parameters", "of": {"nucleus": "121Sb"}, "method": {"name": "r²SCAN+rVV10", "program": "dft", "known_error": "In our tests its isomer shifts missed 16 measured ones by 0.5 mm/s on average, and its quadrupole couplings missed 83 measured ones of various elements, three of them Sb's, by 10% in the median."}, "notes": ["The parameters are for atoms at rest. Velocities are for the γ ray of 37.13 keV. The coupling is eQVzz, for the ground level's tabulated quadrupole moment Q of −543 mb (Stone, IAEA, INDC(NDS)-0833, 2021).", "The isomer shift is against InSb, from the density at the nucleus by a straight line that is fitted to the measured shifts of 16 sites. In our tests that line put InSb itself at +0.47 mm/s, and not at zero. How well it ranks similar crystals hasn't been tested.", "Spin–orbit coupling is left out, which can move the gradients at and beside Au, Sn and Sb. In our tests it moved some heavy elements' by next to nothing, and Bi's in Bi₂Se₃ by over half."], "values": {"sites": {"Sb": {"isomer_shift_mm_per_s": -2.09, "quadrupole_coupling_mm_per_s": -4.84, "Vzz_1e21_V_per_m2": 11.0, "asymmetry": 0.4, "Vzz_axis": "towards a neighbouring Au"}}}, "structure": {"cell": {"a": 14.663, "b": 4.444, "c": 8.874, "beta": 132.75}, "sites": [["Au", "2a", 0, 0, 0], ["Au", "4i", 0.1354, 0, 0.5381], ["Au", "4i", 0.364, 0, 0.9653], ["Sn", "4i", 0.3715, 0, 0.6537], ["Sb", "4i", 0.1161, 0, 0.8282]], "relaxed_in": "r²SCAN+rVV10", "starting_structure": "a calculated one from the Alexandria database"}, "ground_state": {"method": "r²SCAN+rVV10", "program": "dft", "energy_above_hull_meV_per_atom": 116, "magnetic_order": "none"}, "notes_on_the_results": {"notes": ["By Löwdin's projections, Sb's valence shell holds 1.84 s and 3.42 p electrons, of which the p orbital along the axis of Vzz holds 1.07 electrons, and the two across it 1.18 each on average. These counts move charge from anions to cations, so they compare only between sites with like neighbours, and to about 0.03 electron. In our tests an imbalance of under 0.2 electron followed the gradient poorly. In a few test crystals an s electron was worth about −19 mm/s of shift, and a p electron +1."]}, "run_times": {"this_property": ["r²SCAN+rVV10 single point with electric field gradients, 2 runs (9 atoms): 27 s (980 k-points) and 33 s (2,304 k-points) on 16 vCPUs (AMD EPYC).", "r²SCAN+rVV10 single point (9 atoms, 432 k-points): 19 s on 16 vCPUs (AMD EPYC).", "Together these used 21 vCPU-minutes."]}}